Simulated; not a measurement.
{"formula": "Ca2RhO4", "space_group": "I4_1/acd", "property": "Bader charges", "method": {"name": "r²SCAN, with Bader's analysis of the density", "program": "our DFT code", "known_error": "In our tests on over 100 crystals, our DFT code's and VASP's mean charges of an element differed by 0.01 e in the median, and by about 0.3 e at most, in perchlorates, where our DFT code's match a calculation with all the electrons."}, "notes": ["Sites are numbered by element in the order of the structure's list, and are given only where an element's atoms differ by 0.05 e or more.", "A Bader charge is not an oxidation state: in a salt it's usually smaller, and in an alloy it also counts how the atoms share the space.", "Our own script averages the atoms' charges, and gives any maximum of the density on a bond between two like atoms of a non-metal or metalloid to those atoms.", "Electrons between the atoms, as in an electride, count as an atom's unless the density has a maximum there.", "The remaining notes are on the crystal's structure and ground state.", "Without a U, r²SCAN can turn an insulating oxide or halide with moments into a metal.", "r²SCAN can give a metal moments that are too large, or that the real one lacks, and can choose the wrong order."], "caution": "The crystal's structure or ground state is in some doubt; see the notes after the results.", "values": {"mean_charges_e": {"Ca": 1.59, "Rh": 1.61, "O": -1.2}, "charges_of_unlike_sites_e": {"O1": -1.33, "O2": -1.07}, "mean_basin_volumes_Å3": {"Ca": 11.9, "Rh": 10.4, "O": 13.1}}, "structure": {"origin_choice": 2, "cell": {"a": 5.282, "c": 24.823}, "sites": [["Ca", "16d", 0, 0.25, 0.049], ["Rh", "8a", 0, 0.25, 0.375], ["O", "16d", 0, 0.25, 0.2926], ["O", "16f", 0.1795, 0.4295, 0.125]], "relaxed_in": "r²SCAN", "starting_structure": "a guess, made by putting other elements into another crystal's structure, and relaxing or resizing it with learned potentials"}, "ground_state": {"method": "r²SCAN", "program": "our DFT code", "energy_above_hull_meV_per_atom": 48, "magnetic_order": "ferromagnetic", "kind_of_order_is_decided_in_this_method": false}, "notes_on_the_results": {"notes": ["The remaining notes are on the crystal's structure and ground state.", "Another structure of this formula, one from OQMD in space group Cmmm, lies 23 meV per atom below the crystal.", "The magnetic order is undecided, since the lowest states are too close to rank with confidence.", "The Rh ions lie on a symmetry axis and, by a rough count from the net moment, may have their d level partly filled. Uniform strains that split it led to no clearly lower state, but no run started from a Jahn–Teller distortion that alternates from ion to ion. So r²SCAN could have missed a gap that needs such a distortion, or an order of the orbitals or charges.", "The ground state's Fermi level lies about 0.6 eV below a gap of about 0.7 eV, with 4 holes between them for every 28 atoms.", "The ground state leaves out spin–orbit coupling, which is strong on Rh, and can change or remove the moments, and with them the order and any gap."]}, "run_times": {"this_property": ["Our DFT code, r²SCAN single point with Bader charges (28 atoms, 256 k-points, spin-polarised): 57 s on 16 vCPUs (Intel Xeon)."]}}